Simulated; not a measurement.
{"material": "amorphous Hf₈₆Ti₁₄ oxide", "nominal_atomic_percent": {"Hf": 28.67, "O": 66.67, "Ti": 4.67}, "how_its_cells_were_made": "The learned potential PET-MAD-S 1.6 cooled 6 melts of about 100 atoms (starting temperature 4100 to 4400 K) at 90 to 97 K/ps, with its pressure corrected to DFT's, to 45% of their starting temperature, and then to 300 K in a few ps. VASP, in r²SCAN+rVV10 without spin, then relaxed each glass's atoms and volume at 0 K. Springs kept the hot anions from pairing. So fast a quench leaves more disorder than a real glass has, and the composition may really crystallise or unmix.", "cell": "Number 6 of 6. One cell's values scatter about the glass's.", "atoms_in_the_cell": {"Hf": 28, "O": 66, "Ti": 5}, "structure": {"method": "A learned potential's quench, last relaxed in r²SCAN+rVV10 by our DFT code.", "cubic_cell_side_angstrom": 10.569, "positions_angstrom": {"Hf": [[0.91, 10.39, 6.31], [6.42, 4.91, 8.8], [7.76, 7.45, 10.21], [9.39, 9.85, 9.46], [4.02, 7.18, 8.56], [3.78, 4.6, 3.2], [5.08, 1.39, 5.44], [6.54, 4.99, 1.39], [0.57, 2.96, 4.31], [0.11, 1.63, 1.21], [3.04, 4.43, 6.58], [2.04, 10.19, 9.05], [0.66, 3.09, 8.6], [8.05, 1.92, 6.93], [0.44, 6.95, 4.86], [8.14, 10.31, 2.21], [4.76, 2.22, 8.69], [9.3, 4.88, 6.27], [5.57, 8.04, 2.41], [7.86, 3.17, 3.67], [3.54, 8.69, 5.42], [2.65, 7.21, 0.99], [5.4, 1.95, 1.78], [2.85, 4.12, 0.04], [2.8, 0.09, 2.91], [0.75, 6.81, 8.76], [6.12, 6.13, 5.89], [6.2, 9.46, 7.43]], "O": [[7.25, 8.06, 6.47], [8.97, 8.82, 0.75], [6.43, 9.57, 1.29], [5.81, 3.74, 2.98], [6.74, 2.4, 5.36], [5.18, 10.0, 5.68], [0.01, 6.39, 6.87], [4.2, 8.97, 3.49], [5.95, 1.16, 10.36], [5.01, 3.86, 10.04], [4.33, 8.37, 0.76], [1.91, 8.93, 2.09], [7.55, 5.45, 7.26], [10.51, 5.01, 4.52], [1.2, 1.16, 7.98], [9.35, 3.41, 7.73], [2.38, 10.29, 4.83], [4.36, 1.38, 3.59], [4.48, 5.21, 5.07], [5.96, 6.88, 9.32], [0.93, 4.97, 9.45], [4.9, 5.25, 7.54], [2.34, 8.15, 9.46], [8.74, 1.0, 8.63], [9.71, 2.65, 2.77], [1.51, 2.57, 0.04], [2.48, 3.76, 4.49], [8.72, 0.8, 0.55], [4.1, 2.57, 6.68], [0.68, 7.32, 0.48], [9.1, 2.98, 5.3], [7.27, 7.0, 1.65], [1.53, 1.64, 2.72], [6.93, 2.93, 8.54], [2.93, 3.46, 8.62], [6.35, 6.97, 4.03], [7.42, 9.24, 9.14], [7.6, 4.96, 4.83], [2.36, 5.37, 1.87], [10.05, 7.35, 2.99], [2.36, 7.21, 4.73], [7.82, 8.96, 3.7], [4.83, 6.11, 2.05], [4.77, 9.19, 8.86], [2.61, 9.45, 7.14], [9.68, 2.92, 10.3], [7.69, 5.34, 10.3], [6.02, 0.96, 7.48], [0.35, 1.36, 5.36], [7.09, 1.3, 2.92], [3.64, 0.76, 9.42], [1.09, 3.83, 6.7], [2.52, 6.27, 7.52], [8.2, 4.9, 2.52], [4.85, 7.7, 6.69], [0.22, 9.36, 8.11], [3.8, 3.22, 1.63], [9.39, 7.45, 9.16], [7.11, 3.04, 0.97], [0.6, 10.46, 10.52], [10.42, 8.92, 5.38], [4.06, 0.37, 1.31], [8.19, 10.5, 6.26], [10.14, 10.32, 2.46], [8.87, 6.94, 5.15], [3.42, 6.01, 10.12]], "Ti": [[8.5, 8.89, 5.41], [8.15, 6.5, 3.51], [0.07, 8.57, 1.74], [8.06, 2.24, 10.09], [5.04, 10.07, 10.53]]}}, "density": {"method": "The volume that VASP's r²SCAN+rVV10 gave after the learned potential's quench.", "known_error": "It was 4% from the measured density (root mean square) in 45 oxide glasses and dense films.", "g_per_cm3": 8.85}, "thermal_conductivity": {"method": "Calculated by the harmonic theory of Allen and Feldman, in r²SCAN+rVV10 without spin, by our plane-wave PAW DFT code. That relaxed the cell's atoms again at its volume, to 0.003 eV/Å, and found its force constants by perturbation theory, at 500 eV and Γ. They were interpolated to 4×4×4 wavevectors, with the long-ranged forces of the Born charges. A mode's diffusivity sums its couplings to the others by the heat flux, and we gave that sum's delta function a Gaussian's standard deviation of 1.2 meV, which is four spacings of the lower half of the modes. The modes have Bose–Einstein statistics, and the structure is frozen at every temperature. Anharmonicity, the long free paths of sound waves, any electrons' heat and a film's interfaces are left out.", "known_error": "It usually reads low, and it failed its check on films. For about 55 bulk oxide glasses at room temperature, it gave a median 0.8 of the measured value, and 0.65 to 1.1 for eight in ten. About a quarter of those were measured as diffusivities, which we multiplied by our own heat capacities. For 19 oxide and nitride films the median was 0.8 too, but that range was 0.5 to 1.6, and it predicted the changes between one laboratory's films no better than assuming none. In–Zn and In–Ga–Zn oxides read 0.45 to 0.75, and no oxide of Hf or Zr could be checked. Other temperatures are nearly unchecked, and the cold values can be much lower still, as Si₃N₄'s was at 100 K.", "at_300_k_w_per_m_k": 0.893, "along_x_y_and_z_at_300_k_w_per_m_k": [0.903, 0.89, 0.887], "by_temperature_w_per_m_k": {"100 K": 0.42, "150 K": 0.591, "200 K": 0.724, "250 K": 0.822, "300 K": 0.893, "400 K": 0.983, "500 K": 1.03, "600 K": 1.06}}, "dielectric_response": {"method": "Perturbation theory in r²SCAN+rVV10 by our DFT code, on a shifted 2×2×2 mesh, with the ions' part from the harmonic modes at Γ. One soft mode can dominate that part in a cell.", "known_error": "These weren't themselves checked against measurements. In 356 oxide cells both constants were a median 2% above those of a method in VASP, whose static constant erred by about 25% against measured oxides. That one was 1.6 to 1.8 times too high for five of nine films with much La or Zr, and only 0.4 to 0.6 of the four highest measured constants, those of Nb₂O₅, SrTa₂O₆, LaLuO₃ and a bismuth borate.", "electronic_dielectric_constant": 4.65, "static_dielectric_constant": 20.5, "mean_born_charges_e": {"Hf": 5.11, "O": -2.54, "Ti": 4.9}}, "run_times": ["r²SCAN+rVV10 relaxation, perturbation theory with a field and Allen–Feldman sums in our DFT code (99 atoms): 900 s on 16 vCPUs (AMD EPYC)."]}